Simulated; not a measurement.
{"series": "Core levels after a step on hydroxylated anatase TiO₂(001), with 4.7 terminal OH per nm²: first a precursor of Ti binds at O–H and loses NMe₂ as HNMe₂; and in this step the grafted group loses NMe₂ as HNMe₂ to another O–H", "what_changes": "the rest of the precursor", "about": "These values are gathered from the members' own records, and the series may have further members that aren't given here. A pair of members is compared in the methods that have both. The methods disagree on it if two put it in opposite orders, each by more than any stated margin, and it's otherwise too close to tell if one is within that margin. Signs are counted likewise. A percentage is null where the mean size is within the margin. Agreement between methods doesn't show that they're right.", "quantities": [{"quantity": "Ti 2p3/2 binding energy from the clean face's vacuum level, in eV", "methods_and_checks": ["Plane-wave PAW DFT in VASP 6.6.1, as the difference of total energies with and without a core hole, corrected on a surface for the hole's periodic images. Each functional takes the same structure, which r²SCAN+rVV10 in our DFT code relaxed, mostly from a learned potential's proposal. Each element's binding energies are tied to one measured line, so the functionals' agreement on their size shows little, and it's their changes between members that test them. The runs have a frozen core, and on our test molecules r²SCAN's 2p shifts of Al, Si, P and S were on average 6 to 7% larger than all-electron PySCF's, by up to 0.6 eV, and some metals' were off by as large a share or more. A small shift whose initial- and final-state parts nearly cancel can be off by a larger one. A member with unlike atoms of an element gives the sort that its note names. Unless the quantity names an element, that atom can be of another element from one member to the next, as the one that binds comes first. Outside metals each face has its own zero, its vacuum level, so a change of binding energy between faces includes that of their potentials, and spectra wouldn't show it as it stands. Members can differ in their site and coverage, and their own records have the known errors."], "members": [{"member": "Ti(NMe₂)₄", "note": "2p3/2 of Ti in C4H12N2Ti, bonded to 2 N, and to 3 O of the surface; its sort is unchecked against measurements", "r²SCAN": 462.34, "HSE06": 462.43, "PBEsol": 461.99}, {"member": "TiCp(NMe₂)₃", "note": "2p3/2 of Ti in C7H11NTi, bonded to N and 5 C, and to 2 O of the surface; its sort is unchecked against measurements", "r²SCAN": 461.91, "HSE06": 461.88, "PBEsol": 461.65}], "agreement": {"margin": 0.1, "all methods": {"on_each_member's_sign": {"agree": 2, "disagree": 0}, "on_each_pair's_order": {"agree": 1, "disagree": 0}}, "HSE06 against r²SCAN": {"on_each_member's_sign": {"agree": 2, "disagree": 0}, "on_each_pair's_order": {"agree": 1, "disagree": 0}, "mean_difference": 0.03, "mean_absolute_difference_as_percent_of_the_mean_size": 0.0, "mean_absolute_difference_in_changes_between_members_as_percent_of_their_mean_size": 27.9}, "PBEsol against r²SCAN": {"on_each_member's_sign": {"agree": 2, "disagree": 0}, "on_each_pair's_order": {"agree": 1, "disagree": 0}, "mean_difference": -0.305, "mean_absolute_difference_as_percent_of_the_mean_size": 0.1, "mean_absolute_difference_in_changes_between_members_as_percent_of_their_mean_size": 20.9}}}, {"quantity": "N 1s binding energy from the clean face's vacuum level, in eV", "methods_and_checks": ["Plane-wave PAW DFT in VASP 6.6.1, as the difference of total energies with and without a core hole, corrected on a surface for the hole's periodic images. Each functional takes the same structure, which r²SCAN+rVV10 in our DFT code relaxed, mostly from a learned potential's proposal. Each element's binding energies are tied to one measured line, so the functionals' agreement on their size shows little, and it's their changes between members that test them. The runs have a frozen core, and on our test molecules r²SCAN's 2p shifts of Al, Si, P and S were on average 6 to 7% larger than all-electron PySCF's, by up to 0.6 eV, and some metals' were off by as large a share or more. A small shift whose initial- and final-state parts nearly cancel can be off by a larger one. A member with unlike atoms of an element gives the sort that its note names. Unless the quantity names an element, that atom can be of another element from one member to the next, as the one that binds comes first. Outside metals each face has its own zero, its vacuum level, so a change of binding energy between faces includes that of their potentials, and spectra wouldn't show it as it stands. Members can differ in their site and coverage, and their own records have the known errors."], "members": [{"member": "Ti(NMe₂)₄", "note": "1s of N in C4H12N2Ti, bonded to 2 C and Ti, and to Ti of the surface; its sort is unchecked against measurements", "r²SCAN": 403.66, "HSE06": 403.8, "PBEsol": 403.76}, {"member": "TiCp(NMe₂)₃", "note": "1s of N in C7H11NTi, bonded to 2 C and Ti; its sort is unchecked against measurements", "r²SCAN": 402.91, "HSE06": 402.95, "PBEsol": 403.09}], "agreement": {"margin": 0.1, "all methods": {"on_each_member's_sign": {"agree": 2, "disagree": 0}, "on_each_pair's_order": {"agree": 1, "disagree": 0}}, "HSE06 against r²SCAN": {"on_each_member's_sign": {"agree": 2, "disagree": 0}, "on_each_pair's_order": {"agree": 1, "disagree": 0}, "mean_difference": 0.09, "mean_absolute_difference_as_percent_of_the_mean_size": 0.0, "mean_absolute_difference_in_changes_between_members_as_percent_of_their_mean_size": 13.3}, "PBEsol against r²SCAN": {"on_each_member's_sign": {"agree": 2, "disagree": 0}, "on_each_pair's_order": {"agree": 1, "disagree": 0}, "mean_difference": 0.14, "mean_absolute_difference_as_percent_of_the_mean_size": 0.0, "mean_absolute_difference_in_changes_between_members_as_percent_of_their_mean_size": 10.7}}}, {"quantity": "C 1s binding energy from the clean face's vacuum level, in eV", "methods_and_checks": ["Plane-wave PAW DFT in VASP 6.6.1, as the difference of total energies with and without a core hole, corrected on a surface for the hole's periodic images. Each functional takes the same structure, which r²SCAN+rVV10 in our DFT code relaxed, mostly from a learned potential's proposal. Each element's binding energies are tied to one measured line, so the functionals' agreement on their size shows little, and it's their changes between members that test them. The runs have a frozen core, and on our test molecules r²SCAN's 2p shifts of Al, Si, P and S were on average 6 to 7% larger than all-electron PySCF's, by up to 0.6 eV, and some metals' were off by as large a share or more. A small shift whose initial- and final-state parts nearly cancel can be off by a larger one. A member with unlike atoms of an element gives the sort that its note names. Unless the quantity names an element, that atom can be of another element from one member to the next, as the one that binds comes first. Outside metals each face has its own zero, its vacuum level, so a change of binding energy between faces includes that of their potentials, and spectra wouldn't show it as it stands. Members can differ in their site and coverage, and their own records have the known errors."], "members": [{"member": "Ti(NMe₂)₄", "note": "1s of C in C4H12N2Ti, bonded to 3 H and N; its sort is unchecked against measurements", "r²SCAN": 290.96, "HSE06": 291.03, "PBEsol": 290.92}, {"member": "TiCp(NMe₂)₃", "note": "1s of C in C7H11NTi, bonded to H, 2 C and Ti; its sort is unchecked against measurements", "r²SCAN": 289.76, "HSE06": 289.9, "PBEsol": 289.8}], "agreement": {"margin": 0.1, "all methods": {"on_each_member's_sign": {"agree": 2, "disagree": 0}, "on_each_pair's_order": {"agree": 1, "disagree": 0}}, "HSE06 against r²SCAN": {"on_each_member's_sign": {"agree": 2, "disagree": 0}, "on_each_pair's_order": {"agree": 1, "disagree": 0}, "mean_difference": 0.105, "mean_absolute_difference_as_percent_of_the_mean_size": 0.0, "mean_absolute_difference_in_changes_between_members_as_percent_of_their_mean_size": 5.8}, "PBEsol against r²SCAN": {"on_each_member's_sign": {"agree": 2, "disagree": 0}, "on_each_pair's_order": {"agree": 1, "disagree": 0}, "mean_difference": 0.0, "mean_absolute_difference_as_percent_of_the_mean_size": 0.0, "mean_absolute_difference_in_changes_between_members_as_percent_of_their_mean_size": 6.7}}}, {"quantity": "shift from the substrate's own line, of a surface atom that the species has changed, in eV", "methods_and_checks": ["Plane-wave PAW DFT in VASP 6.6.1, as the difference of total energies with and without a core hole, corrected on a surface for the hole's periodic images. Each functional takes the same structure, which r²SCAN+rVV10 in our DFT code relaxed, mostly from a learned potential's proposal. Each element's binding energies are tied to one measured line, so the functionals' agreement on their size shows little, and it's their changes between members that test them. The runs have a frozen core, and on our test molecules r²SCAN's 2p shifts of Al, Si, P and S were on average 6 to 7% larger than all-electron PySCF's, by up to 0.6 eV, and some metals' were off by as large a share or more. A small shift whose initial- and final-state parts nearly cancel can be off by a larger one. A member with unlike atoms of an element gives the sort that its note names. Unless the quantity names an element, that atom can be of another element from one member to the next, as the one that binds comes first. Outside metals each face has its own zero, its vacuum level, so a change of binding energy between faces includes that of their potentials, and spectra wouldn't show it as it stands. Members can differ in their site and coverage, and their own records have the known errors."], "members": [{"member": "Ti(NMe₂)₄", "note": "1s of surface O bonded to Ti, and to Ti of the species; its sort is unchecked against measurements", "r²SCAN": 0.21, "HSE06": 0.15, "PBEsol": 0.23}, {"member": "TiCp(NMe₂)₃", "note": "1s of surface O bonded to Ti, and to Ti of the species; its sort is unchecked against measurements", "r²SCAN": -0.16, "HSE06": -0.26, "PBEsol": -0.11}], "agreement": {"margin": 0.1, "all methods": {"on_each_member's_sign": {"agree": 2, "disagree": 0}, "on_each_pair's_order": {"agree": 1, "disagree": 0}}, "HSE06 against r²SCAN": {"on_each_member's_sign": {"agree": 2, "disagree": 0}, "on_each_pair's_order": {"agree": 1, "disagree": 0}, "mean_difference": -0.08, "mean_absolute_difference_as_percent_of_the_mean_size": 43.2, "mean_absolute_difference_in_changes_between_members_as_percent_of_their_mean_size": 10.8}, "PBEsol against r²SCAN": {"on_each_member's_sign": {"agree": 2, "disagree": 0}, "on_each_pair's_order": {"agree": 1, "disagree": 0}, "mean_difference": 0.035, "mean_absolute_difference_as_percent_of_the_mean_size": 18.9, "mean_absolute_difference_in_changes_between_members_as_percent_of_their_mean_size": 8.1}}}]}